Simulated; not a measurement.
{"formula": "Sr2GaTaO6", "space_group": "I4/m", "property": "Bader charges", "method": {"name": "r²SCAN, with Bader's analysis of the density", "program": "our DFT code", "known_error": "In our tests on over 100 crystals, our DFT code's and VASP's mean charges of an element differed by 0.01 e in the median, and by about 0.3 e at most, in perchlorates, where our DFT code's match a calculation with all the electrons."}, "notes": ["A Bader charge is not an oxidation state: in a salt it's usually smaller, and in an alloy it also counts how the atoms share the space.", "Our own script averages the atoms' charges, and gives any maximum of the density on a bond between two like atoms of a non-metal or metalloid to those atoms.", "The values leave out spin–orbit coupling.", "The remaining notes are on the crystal's structure and ground state.", "In a wide-gap oxide of Ti, V, Nb, Ta, Mo or W, the gap in r²SCAN is typically 0 to 15% below the measured edge of absorption, by our tests.", "With spin–orbit coupling a gap in r²SCAN is usually too narrow, so it needn't be nearer the real one than the gap without."], "values": {"mean_charges_e": {"Sr": 1.63, "Ga": 2.04, "Ta": 2.98, "O": -1.38}, "mean_basin_volumes_Å3": {"Sr": 15.6, "Ga": 6.7, "Ta": 8.7, "O": 12.7}}, "structure": {"cell": {"a": 5.561, "c": 7.927}, "sites": [["Sr", "4d", 0, 0.5, 0.25], ["Ga", "2a", 0, 0, 0], ["Ta", "2b", 0, 0, 0.5], ["O", "4e", 0, 0, 0.2502], ["O", "8h", 0.2222, 0.2777, 0]], "relaxed_in": "r²SCAN", "starting_structure": "a measured one from the Crystallography Open Database"}, "ground_state": {"method": "r²SCAN", "program": "our DFT code", "energy_above_hull_meV_per_atom": 0, "magnetic_order": "none"}, "run_times": {"this_property": ["Our DFT code, r²SCAN single point with Bader charges (10 atoms, 300 k-points): 7 s on 4 vCPUs (AMD EPYC)."]}}